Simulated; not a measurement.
{"formula": "SrPd3O6", "space_group": "Cmmm", "property": "magnetic ground state among collinear orders", "method": {"name": "r²SCAN", "program": "dft", "known_error": "On oxides and halides that come out as metals without a U in our tests, it told rightly whether a magnet has a net moment or is an antiferromagnet in 25 of 44, and gave moments to 32 of 38 that have no magnetic order. Its competing phases and elements may have used one too. Put on one zero, their energies agreed within 0.13 meV per atom in nine of ten, but about one magnetic run in fifty ended in another state."}, "caution": "Some of these results are doubtful; see the notes after them.", "structure": {"cell": {"a": 7.314, "b": 10.38, "c": 3.192}, "sites": [["Sr", "2a", 0, 0, 0], ["Pd", "2b", 0.5, 0, 0], ["Pd", "4f", 0.25, 0.25, 0.5], ["O", "4j", 0, 0.1751, 0.5], ["O", "8p", 0.201, 0.3695, 0]], "relaxed_in": "r²SCAN", "starting_structure": "a calculated one, made by putting other elements into a structure from the Materials Project or the Crystallography Open Database and relaxing it with the learned potential PET-OMat"}, "values": {"magnetic_order": "none", "kind_of_order_is_decided_in_this_method": true, "net_moment_μB_per_formula_unit": 0.0}, "ground_state": {"method": "r²SCAN", "program": "dft", "energy_above_hull_meV_per_atom": 0}, "notes_on_the_results": {"notes": ["No lower state came from starting with parallel or opposed spins.", "The ground state's bands, in r²SCAN, touch or overlap only slightly, and that functional can close a real gap."]}}